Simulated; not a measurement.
{"formula": "BaSi2O2N2", "space_group": "Cmc2_1", "property": "orbital make-up of the electronic states", "method": {"name": "r²SCAN, with Löwdin's projections of the states", "program": "our DFT code", "known_error": "In our tests on 61 crystals, our DFT code and VASP agreed within 0.05 eV on a centre and 1 point on a share nine times in ten, but another choice of orbitals often changes a share by 10 to 60% of itself, and typically moves a centre by 0.1 eV, or by 0.3 for an early metal's d and 0.7 for a metal's p."}, "notes": ["Our DFT code projects the states on free atoms' orbitals, made orthogonal by Löwdin's method, and our own script averages over energy, so counts and shares are approximate.", "A shell's centre is the mean energy of the middle 80% of its filled states, over all its element's atoms, and its marks are the means around their 10% and 90% points. Its count includes its share of the bonds, so a formally empty shell has one too.", "What a shell has below the lowest energy that is counted, as in the 2s bands of N, O and F, is left out, so its count can be short.", "Energies are from the valence-band top, and states are counted down to −12 eV, or −17 for Ba 5p. A shell may have gaps between its marks, so its centre is a mean and needn't be a level. Weight in a distant band can pull a mark far out, and the centre too.", "The shares of the highest filled and the lowest empty state are means over any states that are degenerate with them. Those within 0.3 eV can differ, since a flatter band nearby can outweigh that state.", "The rest of the states lies in shells that aren't named, such as most elements' outer s, or in no orbital, as between the atoms. Most metals' empty p shells aren't projected on, so their neighbours' counts and shares take in part of that weight.", "The empty d shell of Ba is projected on for the shares, and not for the counts.", "The d shell of Ba is wide enough to take in part of the neighbours' states, so its weight in the filled states can be too high.", "These states are calculated without spin–orbit coupling, which would split Ba 5p.", "The remaining notes are on the crystal's structure and ground state.", "The gap in r²SCAN is typically 20 to 30% too narrow, by our tests."], "values": {"filled_shells": {"Ba 5p": {"electrons_per_atom": 5.9, "centre_eV": -11.24, "lower_mark_eV": -11.9, "upper_mark_eV": -10.3}, "Si 3p": {"electrons_per_atom": 1.1, "centre_eV": -4.42, "lower_mark_eV": -7.1, "upper_mark_eV": -2.3}, "O 2p": {"electrons_per_atom": 5.3, "centre_eV": -2.3, "lower_mark_eV": -4.6, "upper_mark_eV": -0.9}, "N 2p": {"electrons_per_atom": 4.6, "centre_eV": -3.38, "lower_mark_eV": -7.3, "upper_mark_eV": -0.5}}, "shares_within_0.3_eV_of_the_valence_band_top_percent": {"N 2p": 72, "O 2p": 21, "Ba 5d": 2, "Si 3p": 1, "the rest": 4}, "shares_within_0.3_eV_of_the_conduction_band_bottom_percent": {"Ba 5d": 97, "O 2p": 1, "Si 3p": 1, "the rest": 1}, "shares_of_the_highest_filled_state_percent": {"N 2p": 87, "O 2p": 7, "Si 3p": 1, "the rest": 4}, "shares_of_the_lowest_empty_state_percent": {"Ba 5d": 98, "Si 3p": 1, "O 2p": 1}}, "structure": {"cell": {"a": 14.407, "b": 5.333, "c": 4.834}, "sites": [["Ba", "4a", 0, 0.2442, 0], ["Si", "8b", 0.1999, 0.3386, 0.4469], ["O", "8b", 0.0932, 0.2618, 0.5014], ["N", "8b", 0.2207, 0.3676, 0.0927]], "relaxed_in": "r²SCAN", "starting_structure": "a calculated one from the Alexandria database"}, "ground_state": {"method": "r²SCAN", "program": "our DFT code", "energy_above_hull_meV_per_atom": 0, "magnetic_order": "none"}, "notes_on_the_results": {"notes": ["The highest energy at which Ba 5p holds most of the states is −10.51 eV, and the next band begins 2.20 eV above that."]}, "run_times": {"this_property": ["Our DFT code, r²SCAN single point with density of states, 2 runs (14 atoms, 5×5×5 k-mesh, 1,452-point k-mesh for the density of states): 33 to 36 s each on 16 vCPUs (AMD EPYC).", "Of these, the runs added for the analysis of the shells (methods run: r²SCAN) used 8.8 vCPU-minutes.", "Of these, the runs added for the analysis of the band edges (methods run: r²SCAN) used 9.6 vCPU-minutes.", "A calculation may also rest on runs that weren't added for it."]}}